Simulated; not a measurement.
{"formula": "RbKHgBr4", "space_group": "P2_1/m", "property": "electric field gradients and quadrupole couplings", "method": {"name": "r²SCAN+rVV10", "program": "dft", "known_error": "These runs use's own PAW data, which differ from the ground state's."}, "notes": ["The gradients are for atoms at rest. Vzz is the tensor's principal value of largest size. A coupling is the size of eQVzz/h, for the isotope's tabulated quadrupole moment Q (Stone, IAEA, INDC(NDS)-0833, 2021). A site's number counts its element's sites in the structure's order.", "Spin–orbit coupling is left out, which can move the gradients at and beside Hg. In our tests it moved some heavy elements' by next to nothing, and Bi's in Bi₂Se₃ by over half.", "We haven't compared a gradient at Hg with measurement, so the known error doesn't cover it.", "The remaining notes are on the crystal's structure and ground state.", "The gap of a halide in r²SCAN+rVV10 is typically 25 to 35% too narrow, by our tests."], "structure": {"cell": {"a": 7.517, "b": 7.48, "c": 9.217, "beta": 107.66}, "sites": [["Rb", "2e", 0.2387, 0.25, 0.0563], ["K", "2e", 0.2298, 0.25, 0.5598], ["Hg", "2e", 0.7663, 0.25, 0.6844], ["Br", "2e", 0.5646, 0.25, 0.3992], ["Br", "2e", 0.5846, 0.25, 0.8853], ["Br", "4f", 0.0147, 0.5133, 0.7435]], "relaxed_in": "r²SCAN+rVV10", "starting_structure": "a calculated one from the Alexandria database"}, "values": {"sites": {"Rb": {"Vzz_1e21_V_per_m2": -1.7, "asymmetry": 0.02, "isotope": "87Rb", "quadrupole_coupling_size_MHz": 5.48, "highest_NQR_line_MHz": 2.74}, "K": {"Vzz_1e21_V_per_m2": -0.85, "asymmetry": 0.77, "isotope": "39K", "quadrupole_coupling_size_MHz": 1.23, "highest_NQR_line_MHz": 0.676}, "Hg": {"Vzz_1e21_V_per_m2": 7.41, "asymmetry": 0.15, "Vzz_axis": "along b", "isotope": "201Hg", "quadrupole_coupling_size_MHz": 69.4, "highest_NQR_line_MHz": 34.8}, "Br1": {"Vzz_1e21_V_per_m2": 32.2, "asymmetry": 0.04, "isotope": "79Br", "quadrupole_coupling_size_MHz": 240, "highest_NQR_line_MHz": 120}, "Br2": {"Vzz_1e21_V_per_m2": 31.7, "asymmetry": 0.04, "isotope": "79Br", "quadrupole_coupling_size_MHz": 237, "highest_NQR_line_MHz": 118}, "Br3": {"Vzz_1e21_V_per_m2": 24.9, "asymmetry": 0.07, "isotope": "79Br", "quadrupole_coupling_size_MHz": 186, "highest_NQR_line_MHz": 93.0}}}, "ground_state": {"method": "r²SCAN+rVV10", "program": "dft", "energy_above_hull_meV_per_atom": 23, "magnetic_order": "none"}, "run_times": {"this_property": ["r²SCAN+rVV10 single point with electric field gradients (14 atoms, 90 k-points): 26 s on 4 vCPUs (Intel Xeon)."]}}